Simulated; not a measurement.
{"formula": "SrPb2Sb2", "space_group": "R-3m", "property": "electric field gradients and quadrupole couplings", "method": {"name": "r²SCAN+rVV10", "program": "dft", "known_error": "In our tests on 74 crystals, 83 quadrupole couplings of various elements lay typically 10% from the measured ones, and within 25% four times in five, though small ones can be far off."}, "notes": ["The gradients are for atoms at rest. Vzz is the tensor's principal value of largest size. A coupling is the size of eQVzz/h, for the isotope's tabulated quadrupole moment Q (Stone, IAEA, INDC(NDS)-0833, 2021).", "Spin–orbit coupling is left out, which can move the gradients at and beside Pb and Sb. In our tests it moved some heavy elements' by next to nothing, and Bi's in Bi₂Se₃ by over half.", "We haven't compared a gradient at Pb with measurement, so the known error doesn't cover it.", "The remaining notes are on the crystal's structure and ground state.", "The ground state's two gaps alone don't show whether spin–orbit coupling has inverted the bands."], "caution": "Some of these results are doubtful; see the notes after them.", "structure": {"cell": {"a": 4.569, "c": 28.608}, "sites": [["Sr", "3a", 0, 0, 0], ["Pb", "6c", 0, 0, 0.209], ["Sb", "6c", 0, 0, 0.4052]], "relaxed_in": "r²SCAN+rVV10", "starting_structure": "a calculated one from the Alexandria database"}, "values": {"sites": {"Sr": {"Vzz_1e21_V_per_m2": 0.53, "asymmetry": 0.0, "isotope": "87Sr", "quadrupole_coupling_size_MHz": 3.9, "highest_NQR_line_MHz": 0.65}, "Pb": {"Vzz_1e21_V_per_m2": -3.75, "asymmetry": 0.0}, "Sb": {"Vzz_1e21_V_per_m2": -8.13, "asymmetry": 0.0, "Vzz_axis": "along c", "isotope": "121Sb", "quadrupole_coupling_size_MHz": 107, "highest_NQR_line_MHz": 32.0}}}, "ground_state": {"method": "r²SCAN+rVV10", "program": "dft", "energy_above_hull_meV_per_atom": 0, "magnetic_order": "none"}, "notes_on_the_results": {"notes": ["By Löwdin's projections, Sb's p orbital along the axis of Vzz holds 1.29 electrons, and the two across it 1.19 each on average. These counts move charge from anions to cations, so they compare only between sites with like neighbours, and to about 0.03 electron. In our tests an imbalance of under 0.2 electron followed the gradient poorly.", "At Sr and Pb, a coarser mesh of k-points may change the gradient by up to a quarter, or by 0.04 × 10²¹ V/m² where it is small.", "The remaining notes are on the crystal's structure and ground state.", "The ground state's bands, in r²SCAN+rVV10, touch or overlap only slightly, and that functional can close a real gap."]}, "run_times": {"this_property": ["r²SCAN+rVV10 single point with electric field gradients, 2 runs (5 atoms): 15 s (1,323 k-points) and 17 s (2,700 k-points) on 16 vCPUs (Intel Xeon).", "r²SCAN+rVV10 single point (5 atoms, 578 k-points): 33 s on 4 vCPUs (Intel Xeon).", "Together these used 11 vCPU-minutes."]}}